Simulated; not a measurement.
{"formula": "DyPSe3S", "space_group": "P-1", "property": "point defect", "of": {"defect": "interstitial S"}, "method": {"name": "DD-RSH-CAM supercell at one k-point, with the atoms held where r²SCAN+rVV10 left them after a search in PBEsol, and corrected for its size", "program": "VASP 6.6.1, with our DFT code for the band gap and the permittivities, and pydefect 0.10.1 for the correction"}, "notes": ["Charges from +2 to −2 were calculated, in a supercell of 48 atoms whose images lie 11.0 Å apart. There, at one mean-value k-point, away from Γ, VASP relaxed 16 defect structures with PBEsol, and then, with r²SCAN+rVV10, the best at each charge that the defect held. A relaxation stops, often at its first step in the second functional, once it is predicted to gain under 4 meV more in the first or 8 meV in the second, and that gain is counted. One that runs out of steps may have up to 50 meV left. The size correction (after Kumagai and Oba) uses a static permittivity of 5.5 to 10.9 by axis.", "Each charge's spin was chosen at a k-point that splits degenerate levels, and in PBEsol unless another came close there, so a higher one may be the true one. Only its likeliest places were calculated, so a lower one may have been missed. Only the nearest neighbours are listed, so longer bonds may be left out.", "The remaining notes are on the crystal's structure and ground state.", "Dy is calculated as trivalent, with its 4f electrons held in the core, so their moment and levels are left out. Its PAW file is pslibrary's, regenerated with an added f projector that was set by agreement with VASP.", "The gap in r²SCAN+rVV10 is typically 20 to 30% too narrow, by our tests."], "caution": "Some of these results are doubtful; see the notes after them.", "values": {"host_band_gap_eV": 2.55, "stable_charges": [2, 1, 0], "transition_levels": [{"charges": "+2/+1", "above_valence_band_eV": 0.32, "below_conduction_band_eV": 2.23}, {"charges": "+1/0", "above_valence_band_eV": 0.4, "below_conduction_band_eV": 2.15}]}, "structure": {"cell": {"a": 6.641, "b": 6.8, "c": 7.163, "alpha": 84.93, "beta": 88.43, "gamma": 80.18}, "sites": [["Dy", "2i", 0.2116, 0.1968, 0.0656], ["P", "2i", 0.3076, 0.7705, 0.7989], ["Se", "2i", 0.0737, 0.0423, 0.7344], ["Se", "2i", 0.1222, 0.5321, 0.7683], ["Se", "2i", 0.4267, 0.2612, 0.3841], ["S", "2i", 0.3951, 0.7777, 0.073]], "relaxed_in": "r²SCAN+rVV10", "starting_structure": "a calculated one from the Open Quantum Materials Database"}, "ground_state": {"method": "r²SCAN+rVV10", "program": "our DFT code", "energy_above_hull_meV_per_atom": 12, "magnetic_order_without_4f_moments": "none"}, "notes_on_the_results": {"notes": ["VASP then ran DD-RSH-CAM on four of the defect's structures and on the perfect cell, with the atoms held. Those are the states that were stable in r²SCAN or might become so, and the hybrid hasn't tested any other charge. The valence-band top is the perfect cell's highest level, moved by r²SCAN's step from its k-point to the true top, and the gap of 2.5 eV is DD-RSH-CAM's by our DFT code. The 4f electrons of Dy are held in the core, so any band edge, level or trapping that they would bring is left out. DD-RSH-CAM's share of exact exchange falls from 100% at short range to 17% at long range, which is the inverse of the crystal's electronic permittivity, and is half way between at 0.4 Å.", "As the Fermi level rises through the gap, the defect's charge goes from +2 to +1, then 0. (+2/+1) lies 0.32 eV above the valence-band top and 2.23 eV below the conduction-band bottom. (+1/0) lies 0.40 eV above the valence-band top and 2.15 eV below the conduction-band bottom. No negative state was found to be stable in the gap (though the crossing (0/−2) lies only 0.45 eV inside the conduction band).", "Counting from the valence-band top, the study from r²SCAN+rVV10's energies, in HSE06's gap of 2.1 eV, has (+2/0) at 0.20 eV. That puts (+2/0) 1.93 eV below HSE06's conduction-band bottom.", "At a charge of 0, it has 1 S at 2.03 Å and 1 P at 2.09 Å, and one S atom has moved 0.8 Å away from it. At a charge of +1, with one unpaired electron and 80% of the atoms' spin on two Se, it has 1 S at 2.03 Å and 1 P at 2.11 Å, and one S atom has moved 0.8 Å away from it. At a charge of +2, it has 1 S at 2.07 Å and 1 Se at 2.56 Å.", "At a charge of +2, DD-RSH-CAM leaves a force of 0.7 eV/Å, net of any in the perfect cell, on an atom, so that state might gain up to some tenths of an eV by relaxing.", "The charge +1 is stable by only 0.04 eV, which is within this method's error, so it may not be stable at all. In the study in r²SCAN, the last hole at a charge of +1 is bound hardly more deeply, if at all, than one that traps itself in the perfect crystal, which gains 0.25 eV with its self-interaction avoided. So it may belong or pass to the host, and that charge may not be stable."], "on_the_method": {"known_error": "This sort of defect wasn't checked systematically, but donors' levels deeper than 0.1 eV were 0.4 eV from measured ones on average, and anion vacancies' 0.2 eV."}}, "run_times": {"this_property": ["Our DFT code, r²SCAN DFPT permittivity and Born charges with their ground state (12 atoms, 48 k-points, 576-point k-mesh for the field's response in a reduced basis): 4.0 min on 16 vCPUs (AMD EPYC).", "Our DFT code, RPA@r²SCAN dielectric matrix at one q-point with its ground state (12 atoms, 2 k-points, 1,324 empty bands, 150 eV screening cutoff): 17 s on 16 vCPUs (AMD EPYC).", "Our DFT code, DD-RSH-CAM single point (12 atoms, 36 k-points): 3.5 min on 16 vCPUs (Intel Xeon).", "Our DFT code, DD-RSH-CAM's screened stand-in single point with band energies (12 atoms, 36 k-points, bands at 5 k-points): 3.1 min on 16 vCPUs (AMD EPYC).", "Our DFT code, r²SCAN single point (12 atoms, 36 k-points): 14 s on 4 vCPUs (Intel Xeon).", "Our DFT code, r²SCAN single point (12 atoms, 140 k-points): 19 s on 16 vCPUs (Intel Xeon).", "Our DFT code, r²SCAN single point with band energies, 2 runs (12 atoms, 36 k-points): 10 s (bands at 66 k-points) and 12 s (bands at 126 k-points) on 16 vCPUs (AMD EPYC).", "Our DFT code, r²SCAN single point with band energies, 2 runs (12 atoms): 24 s (36 k-points, bands at 15 k-points) and 33 s (60 k-points, bands at 4 k-points) on 4 vCPUs (Intel Xeon).", "Our DFT code, HSE06 single point with band energies (12 atoms, 36 k-points, bands at 5 k-points): 3.9 min on 16 vCPUs (AMD EPYC).", "Our DFT code, r²SCAN DFPT Γ-point phonons, permittivity and Born charges with their ground state (12 atoms, 48 k-points, 576-point k-mesh for the field's response in a reduced basis): 11 min on 16 vCPUs (AMD EPYC).", "pydefect, finite-size charge corrections, 18 runs: 2 to 4 s each on 4 vCPUs, summing to 62 s.", "Its runs, timed or not, include those on the perfect crystal, and the semilocal search for the defect's structures."]}}